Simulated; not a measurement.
{"formula": "LiBaAs", "space_group": "P-6m2", "property": "point defect", "of": {"defect": "interstitial Li"}, "method": {"name": "DD-RSH-CAM supercell at one k-point, with the atoms held where r²SCAN+rVV10 left them after a search in PBEsol, and corrected for its size", "program": "VASP 6.6.1, with our DFT code for the band gap and the permittivities, our DFT code for the step to the valence-band top, and pydefect 0.10.1 for the correction", "known_error": "This sort of defect wasn't checked systematically, but donors' levels deeper than 0.1 eV were 0.4 eV from measured ones on average, and anion vacancies' 0.2 eV. Any check of this hybrid's levels against measurement, here or in the notes, used r²SCAN's step from the supercell's highest filled level to the valence-band top. None was repeated with the hybrid's own step, which is used here. That step is calculated in our DFT code, and is taken to be the same in VASP."}, "notes": ["Charges from +1 to −1 were calculated, in a supercell of 48 atoms whose images lie 11.9 Å apart. There, at one mean-value k-point, away from Γ, VASP relaxed seven defect structures with PBEsol, and then, with r²SCAN+rVV10, the best at each charge that the defect held. A relaxation stops, often at its first step in the second functional, once it is predicted to gain under 4 meV more in the first or 8 meV in the second, and that gain is counted. One that runs out of steps may have up to 50 meV left. The size correction (after Kumagai and Oba) uses a static permittivity of 14 to 31 by axis.", "Each charge's spin was chosen at a k-point that splits degenerate levels, and in PBEsol unless another came close there, so a higher one may be the true one. Only its likeliest places were calculated, so a lower one may have been missed. Only the nearest neighbours are listed, so longer bonds may be left out.", "The remaining notes are on the crystal's structure and ground state.", "A real form can lie above another if it is made at high pressure or temperature. DFT can also misrank two forms, as r²SCAN puts rutile above anatase, and hcp Co above bcc."], "caution": "Some of these results are doubtful; see the notes after them.", "values": {"host_band_gap_eV": 1.34, "stable_charges": [1, 0], "further_charges_may_be_stable": true, "transition_levels": [{"charges": "+1/0", "above_valence_band_eV": 1.0, "below_conduction_band_eV": 0.34}]}, "structure": {"cell": {"a": 4.506, "c": 4.571}, "sites": [["Li", "1a", 0, 0, 0], ["Ba", "1d", "1/3", "2/3", 0.5], ["As", "1e", "2/3", "1/3", 0]], "relaxed_in": "r²SCAN+rVV10", "starting_structure": "a calculated one from the Materials Project"}, "ground_state": {"method": "r²SCAN+rVV10", "program": "our DFT code", "energy_above_hull_meV_per_atom": 44, "magnetic_order": "none"}, "notes_on_the_results": {"notes": ["VASP then ran DD-RSH-CAM on three of the defect's structures and on the perfect cell, with the atoms held. Those are the states that were stable in r²SCAN or might become so, and the hybrid hasn't tested any other charge. The valence-band top is the perfect cell's highest level, moved by DD-RSH-CAM's own step from its k-point to the true top, and the gap of 1.3 eV is DD-RSH-CAM's by our DFT code. The step from the perfect cell's highest filled level to the valence-band top is 0.41 eV, by two DD-RSH-CAM runs in our DFT code on r²SCAN+rVV10's structures: the perfect supercell at its one k-point, and the crystal's own cell on a k-mesh. Having only one k-point shifts that level, usually downwards through the exact exchange, and counting the step from it cancels that error. DD-RSH-CAM's share of exact exchange falls from 100% at short range to 12% at long range, which is the inverse of the crystal's electronic permittivity, and is half way between at 0.4 Å.", "The study in r²SCAN has these doubts. A charge more negative than 0 would be unusual for this defect, and isn't counted. Whether a charge more negative than 0 is stable isn't known, since that turns on an energy that this method can't give. The hybrid ran only on its structures, so a level beside a charge of −1 isn't settled here either.", "As the Fermi level rises through the gap, the defect's charge seems to go from +1 to 0, then −1. (+1/0) lies 1.00 eV above the valence-band top and 0.34 eV below the conduction-band bottom. (0/−1) isn't settled, and came out 1.21 eV above the valence-band top and 0.13 eV below the conduction-band bottom.", "Counting from the valence-band top, the study from r²SCAN+rVV10's energies, in HSE06's gap of 1.2 eV, has (+1/0) at 0.91 eV; (0/−1) at 1.09 eV. That puts (+1/0) 0.32 eV and (0/−1) 0.14 eV below HSE06's conduction-band bottom. Not all of that study's levels are settled.", "At a charge of +1, it has 2 As at 2.31 Å. At a charge of 0, with one unpaired electron and 35% of the atoms' spin on two Ba and one Li, it has 2 As at 2.37 Å and 1 Ba at 2.83 Å. At a charge of −1, with two unpaired electrons and 43% of the atoms' spin on three Ba and one Li, it has 2 As at 2.41 Å and 3 Ba at 2.87 to 2.93 Å.", "At a charge of −1 the defect has more electrons than its kind usually holds. The extra electrons may be trapped on the host's atoms beside it, and no run shows whether they would be lower if trapped far away.", "The remaining notes are on the crystal's structure and ground state.", "The crystal lies 44 meV per atom above another structure of this formula, one built by analogy with a form of LiBaP, in space group P6_3/mmc.", "At its size, the gap in r²SCAN+rVV10 is typically 20 to 40% too narrow, by our tests, and can be under half the real one."]}, "run_times": {"this_property": ["Our DFT code, r²SCAN DFPT permittivity and Born charges with their ground state (3 atoms, 7×7×7 k-mesh, further k-points of its own for the field's response): 51 s on 4 vCPUs (AMD EPYC).", "Our DFT code, RPA@r²SCAN dielectric matrix at one q-point with its ground state (3 atoms, 2×2×2 k-mesh, 722 empty bands, 150 eV screening cutoff): 10 s on 4 vCPUs (Intel Xeon).", "Our DFT code, DD-RSH-CAM single point (3 atoms, 6×6×6 k-mesh): 25 s on 16 vCPUs (Intel Xeon).", "Our DFT code, DD-RSH-CAM's screened stand-in single point with band energies (3 atoms, 6×6×6 k-mesh, bands at 1 k-point): 12 s on 16 vCPUs (AMD EPYC).", "Our DFT code, r²SCAN single point, 2 runs (3 atoms): 7 s (5×5×5 k-mesh) and 7 s (8×8×8 k-mesh) on 4 vCPUs (AMD EPYC).", "Our DFT code, r²SCAN single point with band energies, 2 runs (3 atoms, 7×7×7 k-mesh): 7 s (bands at 3 k-points) and 11 s (bands at 133 k-points) on 4 vCPUs (AMD EPYC).", "Our DFT code, HSE06 single point with band energies (3 atoms, 6×6×6 k-mesh, bands at 1 k-point): 21 s on 16 vCPUs (AMD EPYC).", "Our DFT code, r²SCAN single point with band energies (3 atoms, 7×7×7 k-mesh, bands at 4 k-points): 8 s on 4 vCPUs (Intel Xeon).", "Our DFT code, r²SCAN DFPT Γ-point phonons, permittivity and Born charges with their ground state (3 atoms, 7×7×7 k-mesh, further k-points of its own for the field's response): 59 s on 4 vCPUs (Intel Xeon).", "pydefect, finite-size charge corrections, 10 runs: 2 to 3 s each on 4 vCPUs (AMD EPYC), summing to 21 s.", "Our DFT code, DD-RSH-CAM single point of the perfect supercell for the step to the valence-band top (48 atoms, 1 k-point): 9 s on 16 vCPUs (Intel Xeon).", "Our DFT code, DD-RSH-CAM single point with band edges for the step to the valence-band top (3 atoms, 294 k-points): 5 s on 16 vCPUs (Intel Xeon).", "Its runs, timed or not, include those on the perfect crystal, and the semilocal search for the defect's structures."]}}